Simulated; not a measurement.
{"formula": "La8Co3Au2", "space_group": "C2/m", "property": "plasma frequency and Fermi velocity", "method": {"name": "r²SCAN", "program": "The DFT code and BoltzTraP2 26.3.1", "known_error": "In our tests on 28 metals, its plasma frequencies missed the measured ones by 13% in the median and were mostly too high, most of all in the magnets Fe and FeSn, at 1.7 and 2.6 times the measured."}, "notes": ["BoltzTraP2 interpolated the bands from 3128 irreducible k-points. The sums over the Fermi surface are at 300 K, without spin–orbit coupling. The plasma frequency is Drude's, unscreened. All electrons are taken to have one mean free path λ, which isn't calculated. Correlations that make electrons heavier are left out.", "The remaining notes are on the crystal's structure and ground state.", "r²SCAN puts the magnetic metals Cr, Fe and Co too low in energy beside many of their compounds, so one that has been made can seem unstable, most of all where that element is among its competing phases."], "values": {"plasma_frequency_eV": 1.94, "rms_fermi_velocity_1e5_m_per_s": 2.13, "resistivity_times_mean_free_path_1e-16_ohm_m2": 31.1, "lowest_plasma_frequency_eV": 1.82, "highest_plasma_frequency_eV": 2.12, "resistivity_times_mean_free_path_along_best_axis_1e-16_ohm_m2": 26.5, "resistivity_times_mean_free_path_along_worst_axis_1e-16_ohm_m2": 36.2}, "structure": {"cell": {"a": 15.229, "b": 8.009, "c": 6.992, "beta": 107.8}, "sites": [["La", "4i", 0.1083, 0, 0.4055], ["La", "4i", 0.3949, 0, 0.5686], ["La", "8j", 0.1094, 0.2356, 0.9038], ["Co", "2a", 0, 0, 0], ["Co", "4h", 0, 0.2542, 0.5], ["Au", "4i", 0.2594, 0, 0.8275]], "relaxed_in": "r²SCAN", "starting_structure": "a calculated one from the Alexandria database"}, "ground_state": {"method": "r²SCAN", "program": "dft", "energy_above_hull_meV_per_atom": 114, "magnetic_order": "none"}, "notes_on_the_results": {"notes": ["The plasma frequency is 2.12 eV at 4° from the normal to the bc plane, 1.86 along b and 1.82 at 4° from c, with a root mean square of 1.94. On their own k-mesh, these sums have 0.99 states per eV and atom at the Fermi level.", "The resistivity times λ is 26.5 × 10⁻¹⁶ Ω m² normal to the bc plane, 32.0 along b and 36.2 along c, with a harmonic mean of 31.1."]}, "run_times": {"this_property": ["r²SCAN single point with band energies, 11 runs (13 atoms, 120 k-points): from 27 s (bands at 320 k-points) to 2.7 min (bands at 1,098 k-points) on 16 vCPUs, summing to 11 min.", "BoltzTraP2, band interpolation and Boltzmann transport, 5 runs (13 atoms, 8 bands): from 2 s (59 irreducible k-points) to 59 s (3,128 irreducible k-points) on 4 vCPUs (AMD EPYC), summing to 73 s.", "Together these used 3.0 vCPU-hours."]}}